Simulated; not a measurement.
{"formula": "NaLi3BaB6O12", "space_group": "R-3", "property": "elastic stiffness", "method": {"name": "r²SCAN, from the stresses under strains of about 1% with the atoms relaxed, at 0 K", "program": "dft", "known_error": "In our tests of r²SCAN on semiconductors and insulators without moments, the bulk modulus was typically 6% from the measured one (167 crystals), and the shear modulus 4%, mostly too high (57)."}, "notes": ["The constants are the independent ones, in Voigt's notation, with x along a and y in the plane of a and b.", "The first three moduli are a polycrystal's, as Hill's means of Reuss's and Voigt's bounds, and they give the sound speeds and the Debye temperature. The hydrostatic bulk modulus is a single crystal's, in the limit of zero pressure. The minimum conductivity is Cahill's estimate of what vibrations alone would carry in the same solid fully disordered, at high temperature, and isn't the crystal's.", "An elastically stable crystal can still have unstable vibrations.", "The remaining notes are on the crystal's structure and ground state.", "The gap in r²SCAN is typically 20 to 30% too narrow, by our tests."], "structure": {"cell": {"a": 9.433, "c": 18.661}, "sites": [["Na", "6c", 0, 0, 0.1684], ["Li", "18f", 0.0456, 0.2737, 0.0534], ["Ba", "6c", 0, 0, 0.3512], ["B", "18f", 0.0135, 0.6082, 0.4178], ["B", "18f", 0.0229, 0.4949, 0.1617], ["O", "18f", 0.0154, 0.5135, 0.3647], ["O", "18f", 0.0198, 0.7958, 0.5371], ["O", "18f", 0.0368, 0.7976, 0.1193], ["O", "18f", 0.0785, 0.4913, 0.8952]], "relaxed_in": "r²SCAN", "starting_structure": "a calculated one from the Materials Project"}, "values": {"bulk_modulus_GPa": 66.7, "shear_modulus_GPa": 35.8, "young_modulus_GPa": 91.2, "poisson_ratio": 0.27, "elastically_stable": true, "elastic_constants_GPa": {"C11": 119, "C12": 48.6, "C13": 39.1, "C33": 111, "C44": 36.9, "C14": -7.5, "C15": -2.4}, "density_g_per_cm3": 3.03, "hydrostatic_bulk_modulus_GPa": 66.6, "bulk_modulus_bounds_GPa": [66.6, 66.9], "shear_modulus_bounds_GPa": [35.1, 36.6], "universal_anisotropy_index": 0.21, "bulk_over_shear_modulus": 1.86, "young_moduli_along_x_y_z_GPa": [90.5, 90.5, 92.4], "linear_compressibilities_along_x_y_z_per_TPa": [4.62, 4.62, 5.77], "longitudinal_sound_speed_km_per_s": 6.14, "transverse_sound_speed_km_per_s": 3.44, "mean_sound_speed_km_per_s": 3.83, "debye_temperature_K": 521, "minimum_lattice_thermal_conductivity_W_per_m_K": 1.5}, "ground_state": {"method": "r²SCAN", "program": "dft", "energy_above_hull_meV_per_atom": 0, "magnetic_order": "none"}, "run_times": {"this_property": ["r²SCAN relaxation in a fixed cell for the elastic constants, 5 runs (46 atoms, 50 k-points): from 15 s (3 steps) to 42 s (5 steps) on 16 vCPUs (AMD EPYC), summing to 2.9 min."]}}